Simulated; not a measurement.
{"formula": "Yb2C3", "space_group": "I-43d", "property": "relaxed structure and formation energy", "method": {"name": "r²SCAN", "program": "our DFT code", "known_error": "On alloys and other crystals with few anions or none in our tests, it missed measured formation enthalpies by 0.05 eV per atom and volumes by 1.5% on average."}, "notes": ["A learned potential took the relaxation's first steps, and DFT finished it. No distortion of lower symmetry was looked for, except any that an order of spins or orbitals brings, so the crystal may be unstable against one.", "The values with spin–orbit coupling rest on a further run, with no atom moved. All the others leave it out. In our tests on six compounds, our DFT code and VASP differed by 0.01 eV per atom on average in the coupling's effect on the formation energy.", "The hull is built from a list of measured and predicted phases of these elements, in the same method. Most of those were relaxed by a learned potential and then loosely by DFT, which in a few left the potential's cell as it was.", "The states at the Fermi level are averaged over about 0.1 eV.", "The formation energy is relative to fcc Yb and graphite.", "A real form can lie above another if it is made at high pressure or temperature. DFT can also misrank two forms, as r²SCAN puts rutile above anatase, and hcp Co above bcc.", "r²SCAN binds trivalent Yb too weakly, by about 0.6 eV for each Yb atom beyond its usual error, and divalent YbCl₂ by 0.4, in our tests against measurement. It also puts Yb's filled 4f levels too high, which narrows the gap of a compound of divalent Yb or closes it."], "caution": "Some of these results are doubtful; see the notes after them.", "structure": {"cell": {"a": 8.154}, "sites": [["Yb", "16c", 0.0535, 0.0535, 0.0535], ["C", "24d", 0.2945, 0, 0.25]], "relaxed_in": "r²SCAN", "before_relaxation": {"source": "a calculated one from the Materials Project", "space_group": "I-43d", "cell": {"a": 8.348}, "sites": [["Yb", "16c", 0.0566, 0.0566, 0.0566], ["C", "24d", 0.2976, 0, 0.25]]}}, "values": {"formation_energy_eV_per_atom": -0.322, "energy_above_hull_meV_per_atom": 25, "cohesive_energy_eV_per_atom": 5.7, "band_gap_eV": 0.0, "states_at_fermi_level_per_eV_per_atom": 0.52, "unenhanced_sommerfeld_coefficient_mJ_per_K2_per_mol_of_atoms": 1.22, "density_g_per_cm3": 9.36, "volume_Å3_per_atom": 13.55, "magnetic_order": "none", "formation_energy_with_spin_orbit_eV_per_atom": -0.34, "band_gap_with_spin_orbit_eV": 0.0, "states_at_fermi_level_with_spin_orbit_per_eV_per_atom": 0.76, "dimensions_of_bonding": 3, "is_polar": false, "nearest_neighbours_Å": {"C–C": 1.31, "Yb–C": 2.51}, "neighbours": {"Yb": "9 C (3 at 2.51, 3 at 2.57 and 3 at 2.80 Å) and 5 Yb (3 at 3.32 and 2 at 3.53 Å)", "C": "1 C at 1.31 Å and 6 Yb (2 at 2.51, 2 at 2.57 and 2 at 2.80 Å)"}, "lowest_mixture_of_other_formulas": [{"formula": "Yb4C5", "space_group": "Pbam", "share_of_atoms": 0.6, "formation_energy_eV_per_atom": -0.293, "structure_is_by_analogy": true}, {"formula": "YbC2", "space_group": "I4/mmm", "share_of_atoms": 0.4, "formation_energy_eV_per_atom": -0.286, "structure_is_from": "the Materials Project"}], "energy_above_that_mixture_meV_per_atom": -32}, "measured": ["Measured: density 9.65 g/cm³ (Pu2C3 type, X-ray density; prepared at 70 kbar, 1300 C, X-ray diffraction)."], "notes_on_the_results": {"notes": ["Through its 9 C, Yb shares faces with 11 Yb, edges with 3 Yb, and corners with 6 Yb.", "The crystal lies 25 meV per atom above another structure of this formula, one built by analogy in space group P2_1/c. That structure has a formation energy of −0.347 eV per atom and 14.3 Å³ per atom, and is listed with 10 atoms in its primitive cell. On its own mesh of k-points, that structure's gap is 0.1 eV in r²SCAN (a full calculation, which looks between those k-points, may find it up to 1 eV narrower, or closed).", "The relaxed crystal is itself among the listed phases, one from the Materials Project, and the Materials Project or the COD lists a sample in its space group.", "No lower state came from starting with parallel or opposed spins.", "Spin–orbit coupling's change in the states at the Fermi level is so large that it may come from a sharp peak in the density of states, and is then unreliable."]}, "run_times": {"relaxation_and_ground_state": ["Our DFT code, r²SCAN single point, 8 runs (20 atoms): from 11 s (108 k-points, light settings) to 2.0 min (5×5×5 k-mesh, spin-polarised, light settings) on 4 vCPUs (AMD EPYC), summing to 8.3 min.", "Our DFT code, r²SCAN single point, 4 runs (spin-polarised, light settings): from 56 s (20 atoms, 5×5×5 k-mesh) to 2.8 min (40 atoms, 54 k-points) on 16 vCPUs, summing to 6.2 min.", "Our DFT code, r²SCAN relaxation (20 atoms, 5×5×5 k-mesh, 6 steps): 42 s on 16 vCPUs (AMD EPYC).", "Our DFT code, r²SCAN single point with band energies (20 atoms, 6×6×6 k-mesh, bands at 50 k-points): 26 s on 16 vCPUs (AMD EPYC).", "Our DFT code, r²SCAN single point with density of states (20 atoms, 4×4×4 k-mesh, 8×8×8 k-mesh for the density of states): 25 s on 4 vCPUs (AMD EPYC).", "Our DFT code, r²SCAN+SOC single point with density of states (20 atoms, 4×4×4 k-mesh, 8×8×8 k-mesh for the density of states): 2.1 min on 16 vCPUs (AMD EPYC).", "Together these used 3.1 vCPU-hours."]}}